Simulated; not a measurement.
{"formula": "RhSb", "space_group": "Pnma", "property": "surface energy and work function", "of": {"face": "(1 0 1)", "termination": "Sb, with Rh2Sb at 0.84 Å beneath it as cut"}, "method": {"name": "r²SCAN on a slab", "program": "dft", "known_error": "In our r²SCAN tests, work functions were 0.2 eV too low on average and up to 0.7 (37 faces of 16 crystals), and five elements' mean surface energies within 21% of measurement; compounds' are untested."}, "notes": ["The surface stress is rough: in our test on one face of a metal, it went from 0.8 to 1.9 N/m with the mesh and the thickness.", "The cut breaks 17.6 Rh–Sb (2.67 to 2.78 Å) and 5.9 Rh–Rh (3.08 Å) bonds per nm², for the two new faces together.", "The slab is bare and stoichiometric. A learned potential (PET-OMat) chose its cut and starting positions, from which r²SCAN relaxed it. A reconstruction may have been missed, and no other thickness was tried.", "The values leave out spin–orbit coupling."], "values": {"surface_energy_J_per_m2": 0.97, "work_function_eV": 4.84, "tensile_surface_stress_averaged_over_directions_N_per_m": 2.6, "outer_atoms_move_out_from_slab_middle_A": {"Sb": -0.09}}, "structure": {"cell": {"a": 6.005, "b": 3.876, "c": 6.403}, "sites": [["Rh", "4c", 0.0051, 0.25, 0.1961], ["Sb", "4c", 0.1978, 0.25, 0.5901]], "relaxed_in": "r²SCAN", "starting_structure": "a measured one from the Crystallography Open Database", "slab": {"atoms": 24, "thickness_A": 13.1, "surface_cell": {"a": 3.88, "b": 8.78, "gamma": 90.0}}}, "ground_state": {"method": "r²SCAN", "program": "dft", "energy_above_hull_meV_per_atom": 0, "magnetic_order": "none"}, "run_times": {"this_property": ["The learned potential PET-OMat, screening and relaxations of candidate slabs, 3 runs (at most 112 atoms): from 27 s (1 face) to 1.9 min (13 faces) on 16 vCPUs (AMD EPYC), summing to 2.8 min.", "r²SCAN relaxation in a fixed cell, 3 runs (cell with vacuum): from 1.7 min (16 atoms, 60 k-points, 4 steps) to 5.2 min (24 atoms, 50 k-points, 5 steps) on 16 vCPUs, summing to 10 min.", "r²SCAN single point, 6 runs: from 20 s (8 atoms, 1,386 k-points) to 91 s (24 atoms, 98 k-points, cell with vacuum) on 16 vCPUs, summing to 5.0 min.", "Together these used 4.9 vCPU-hours.", "These runs were for 3 cuts of its faces together."]}}